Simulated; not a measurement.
{"formula": "Ba2Y3Sn4", "space_group": "P2_1/c", "property": "electric field gradients and quadrupole couplings", "method": {"name": "r²SCAN", "program": "dft", "known_error": "In our tests on 74 crystals, none a known magnet or with a U, 83 quadrupole couplings lay typically 10% from the measured ones, but small ones can be far off, and in four salts with nearly degenerate d orbitals Fe's Mössbauer splittings were mostly 1.6 to 3 times too large."}, "notes": ["The gradients are for atoms at rest. Vzz is the tensor's principal value of largest size. A coupling is the size of eQVzz/h, for the isotope's tabulated quadrupole moment Q (Stone, IAEA, INDC(NDS)-0833, 2021). A site's number counts its element's sites in the structure's order.", "Spin–orbit coupling is left out, which can move the gradients at and beside Sn. In our tests it moved some heavy elements' by next to nothing, and Bi's in Bi₂Se₃ by over half.", "The gradients are those of the magnetic state, whose order, uneven filling of the orbitals or slight distortion can give a site a gradient or an asymmetry that the structure's symmetry forbids. Where it makes a site's atoms differ, the largest is given. An NQR line leaves out the hyperfine field of that order, which would split it."], "caution": "Some of these results are doubtful; see the notes after them.", "structure": {"cell": {"a": 8.553, "b": 8.701, "c": 8.298, "beta": 107.55}, "sites": [["Ba", "4e", 0.3117, 0.1735, 0.4359], ["Y", "2a", 0, 0, 0], ["Y", "4e", 0.2496, 0.6676, 0.2461], ["Sn", "4e", 0.0043, 0.6268, 0.8668], ["Sn", "4e", 0.4122, 0.5414, 0.6253]], "relaxed_in": "r²SCAN", "starting_structure": "a guess, made by putting other elements into another crystal's structure, and relaxing or resizing it with learned potentials"}, "values": {"sites": {"Ba": {"Vzz_1e21_V_per_m2": 7.07, "asymmetry": 0.36, "Vzz_axis": "towards a neighbouring Sn", "isotope": "137Ba", "quadrupole_coupling_size_MHz": 40.3, "highest_NQR_line_MHz": 20.6}, "Y1": {"Vzz_1e21_V_per_m2": 4.36, "asymmetry": 0.74}, "Y2": {"Vzz_1e21_V_per_m2": -3.27, "asymmetry": 0.95}, "Sn1": {"Vzz_1e21_V_per_m2": 17.4, "asymmetry": 0.25}, "Sn2": {"Vzz_1e21_V_per_m2": 20.2, "asymmetry": 0.17}}}, "ground_state": {"method": "r²SCAN", "program": "dft", "energy_above_hull_meV_per_atom": 3, "magnetic_order": "ferromagnetic", "kind_of_order_is_decided_in_this_method": false}, "notes_on_the_results": {"notes": ["At Y1, Y2, Sn1 and Sn2, a coarser mesh of k-points may change the gradient by up to a quarter, or by 0.04 × 10²¹ V/m² where it is small.", "Where the asymmetry is near 1, Vzz's sign and axis say little.", "The remaining notes are on the crystal's structure and ground state.", "The magnetic order is undecided, since the lowest states are too close to rank with confidence. DFT often gives a metal weak moments that the real one lacks, so this one's may not be real."]}, "run_times": {"this_property": ["r²SCAN single point with electric field gradients, 2 runs (18 atoms, spin-polarised): 96 s (144 k-points) and 3.2 min (320 k-points) on 16 vCPUs (AMD EPYC)."]}}